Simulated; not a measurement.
{"formula": "Ru2Si", "space_group": "Pnma", "property": "optical response and colour of a metal", "method": {"name": "r²SCAN", "program": "dft", "known_error": "In our tests on 21 metals, its reflectance near 633 nm missed the measured one by 4 percentage points in the median, but by 19 to 28 in copper, TiN and AuAl₂, and in an earlier test by 38 in VN."}, "notes": ["The spectrum is that of independent particles, without local fields or spin–orbit coupling. The free electrons' damping isn't calculated, but taken as 0.1 eV. The transitions between bands are smeared by 0.1 eV, and their lifetimes, which would smooth peaks and dips, are left out.", "A reflectance is a flat surface's at normal incidence, and the colour is that of its mirror reflection in daylight. They and ε are means over polarisations. The film is free-standing and has that mean ε, and the sunlight is AM1.5G. The sphere is far smaller than the wavelength, and a value for a range is a mean over photon energy.", "The lowest plasmon is taken as the first energy at which ε₁ rises through zero with an ε₂ under 2, or under 5 if that zero is sharp."], "values": {"unscreened_plasma_energy_of_free_electrons_eV": 3.64, "least_unscreened_plasma_energy_over_polarisations_eV": 2.97, "polarisation_of_plasmon_and_onset": "along b", "lowest_plasmon_eV": null, "interband_onset_eV": null, "reflectance_percent": {"450 nm": 59, "550 nm": 59, "633 nm": 61, "650 nm": 61}, "permittivity_at_633_nm": {"ε1": -0.21, "ε2": 33}, "interband_ε2": {"0.5 eV": 71, "0.75 eV": 61, "1 eV": 44, "1.25 eV": 42, "1.5 eV": 41, "2 eV": 32, "3 eV": 20, "5 eV": 8.8}, "plasmonic_quality_−ε1/ε2_at_633_nm": 0.01, "colour_CIELAB": {"L*": 82, "a*": 0, "b*": 0, "C*": 0}, "sunlight_absorbed_by_an_opaque_piece_percent": 37, "daylight_through_a_10_nm_film_percent": 14, "width_of_hyperbolic_range_eV": 0.0, "absorption_of_a_small_sphere_in_water_um2_per_um3": {"400 to 700 nm": 10, "700 to 1350 nm": 3.4}, "mean_interband_ε2_from_800_to_2500_nm": 50}, "structure": {"cell": {"a": 5.263, "b": 4.004, "c": 7.394}, "sites": [["Ru", "4c", 0.0142, 0.25, 0.2124], ["Ru", "4c", 0.1671, 0.25, 0.5651], ["Si", "4c", 0.2003, 0.25, 0.9021]], "relaxed_in": "r²SCAN", "starting_structure": "a calculated one from the Materials Project"}, "ground_state": {"method": "r²SCAN", "program": "dft", "energy_above_hull_meV_per_atom": 39, "magnetic_order": "none"}, "notes_on_the_results": {"notes": ["The free electrons' plasma energy is 3.64 eV (3.0 along a, 4.5 along b and 3.3 along c). The plasmon is given for light polarised along b, where the crystal conducts best. That polarisation's ε₁ first rises through zero at 1.13 eV, but with an ε₂ of 31 that is too damped to count as a plasmon. That polarisation has no plasmon up to 24 eV.", "For light polarised along b, the ε₂ of the transitions between bands is already over 1 at 0.3 eV, the lowest energy that is looked at, so no onset is given.", "At 633 nm, by axis, ε is −4.2 + 35i along a, 0.48 + 30i along b and 3.1 + 33i along c. Depending on the polarisation, it reflects 64% along a, 60% along b and 60% along c, a contrast of 5 points by the unrounded values.", "The absorption of a small sphere of it in water has no strong, clear peak between 0.5 and 5 eV, but rises to 58 μm² per μm³ by 5 eV. The sphere's plasmon needs ε₁ near −3.5 and a small ε₂.", "From 1.44 eV to 2.47 eV, ε₁ is negative for one polarisation and positive for another, and that is the widest of several such stretches. But to count as hyperbolic it has to be larger in size than ε₂ in both, and no such range is 0.05 eV wide. Within that stretch it comes nearest at 1.64 eV, where ε is −6.0 + 40i along a, 6.8 + 35i along b and 2.6 + 39i along c."]}, "run_times": {"this_property": ["r²SCAN single point with independent-particle optics (12 atoms, 378 k-points, 90 empty bands): 50 min on 4 vCPUs (AMD EPYC)."]}}